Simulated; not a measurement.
{"formula": "Ag8SiSe6", "space_group": "Pmn2_1", "property": "relaxed structure and formation energy", "method": {"name": "r²SCAN", "program": "dft", "known_error": "On compounds other than oxides and halides in our tests, it missed measured formation enthalpies by 0.06 eV per atom and volumes by 1.6% on average. Its competing phases and elements may have used any of our builds. Put on one zero, their energies agreed within 0.13 meV per atom in nine of ten, but about one magnetic run in fifty ended in another state."}, "notes": ["A learned potential took the relaxation's first steps, and DFT finished it. No distortion of lower symmetry was looked for, except any that an order of spins or orbitals brings, so the crystal may be unstable against one.", "The hull is built from a list of measured and predicted phases of these elements, in the same method. Most of those were relaxed by a learned potential and then loosely by DFT, which in a few left the potential's cell as it was.", "In our tests the cohesive energies of 22 transition metals missed by 0.4 eV per atom on average, and a compound carries its elements' errors in proportion.", "A label such as Ag1 counts that element's sites, in the structure's order.", "The formation energy is relative to fcc Ag, diamond Si and trigonal Se.", "Our list of phases has no other structure of this formula, so none was compared.", "r²SCAN puts Cu's and Ag's filled d levels too high, so such a compound's gap is typically 0.6 to 1.1 eV too narrow, and can close."], "caution": "Some of these results are doubtful; see the notes after them.", "values": {"formation_energy_eV_per_atom": -0.25, "energy_above_hull_meV_per_atom": 0, "cohesive_energy_eV_per_atom": 3.1, "band_gap_eV": 0.5, "gap_is_direct": false, "least_direct_gap_eV": 0.55, "density_g_per_cm3": 6.84, "volume_Å3_per_atom": 22.1, "magnetic_order": "none", "dimensions_of_bonding": 3, "is_polar": true, "nearest_neighbours_Å": {"Si–Se": 2.28, "Ag–Se": 2.57}, "neighbours": {"Ag1": "4 Se (1 at 2.62, 1 at 2.65 and 2 at 2.75 Å) and 2 Ag at 2.96 Å [AgSe₄, with angles of 97, 104 and 136°]", "Ag2": "3 Se (1 at 2.59, 1 at 2.65 and 1 at 2.87 Å) and 6 Ag (2 at 2.94, 2 at 3.10 and 2 at 3.22 Å)", "Ag3": "3 Se (1 at 2.67, 1 at 2.68 and 1 at 2.75 Å) and 5 Ag at 2.96 to 3.25 Å", "Ag4": "4 Se (3 at 2.57 to 2.80 and 1 at 3.14 Å) and 5 Ag at 3.08 to 3.25 Å [1 more Se at 3.71 Å]", "Ag5": "4 Se at 2.61 to 2.98 Å and 5 Ag at 2.94 to 3.31 Å", "Si": "4 Se (1 at 2.28, 2 at 2.29 and 1 at 2.30 Å) [SiSe₄ tetrahedron, angles 106 to 113°]", "Se1": "8 Ag (6 at 2.65 to 2.72 and 2 at 3.14 Å)", "Se2": "1 Si at 2.30 Å and 5 Ag (2 at 2.69, 1 at 2.87 and 2 at 2.98 Å)", "Se3": "5 Ag (2 at 2.57, 2 at 2.61 and 1 at 2.62 Å)", "Se4": "1 Si at 2.28 Å and 3 Ag (1 at 2.59 and 2 at 2.75 Å)", "Se5": "1 Si at 2.29 Å and 4 Ag (1 at 2.67, 1 at 2.75 and 2 at 2.80 Å)"}, "shortest_distances_of_other_pairs_Å": {"Ag–Si": 3.67}, "lowest_mixture_of_other_formulas": [{"formula": "Ag2Se", "space_group": "P2_12_12_1", "share_of_atoms": 0.6, "formation_energy_eV_per_atom": -0.132, "structure_is_from": "the Materials Project"}, {"formula": "Ag2SiSe3", "space_group": "P2_1/c", "share_of_atoms": 0.4, "formation_energy_eV_per_atom": -0.335, "structure_is_by_analogy": true}], "energy_above_that_mixture_meV_per_atom": -36}, "measured": ["Measured on Ag8SiSe6 (phase not stated): density 7.06 g/cm³ (theoretical density from lattice parameters).", "Measured on Ag8SiSe6 (cubic): density 7.07 g/cm³ (298 K, calculated from X-ray cell).", "Measured on Ag8SiSe6 (β''): optical gap 0.97 eV (295 K, absorption edge)."], "structure": {"cell": {"a": 7.924, "b": 7.727, "c": 10.828}, "sites": [["Ag", "2a", 0, 0.1207, 0], ["Ag", "2a", 0, 0.2225, 0.4354], ["Ag", "4b", 0.1963, 0.038, 0.2252], ["Ag", "4b", 0.1987, 0.6489, 0.1122], ["Ag", "4b", 0.2089, 0.6039, 0.8211], ["Si", "2a", 0, 0.7505, 0.4758], ["Se", "2a", 0, 0.3189, 0.2002], ["Se", "2a", 0, 0.5115, 0.6021], ["Se", "2a", 0, 0.7884, 0.953], ["Se", "2a", 0, 0.9841, 0.6038], ["Se", "4b", 0.2399, 0.7505, 0.3586]], "relaxed_in": "r²SCAN", "before_relaxation": {"source": "a calculated one from the Alexandria database", "space_group": "Pmn2_1", "cell": {"a": 8.003, "b": 7.785, "c": 10.937}, "sites": [["Ag", "2a", 0, 0.1211, 0], ["Ag", "2a", 0, 0.2226, 0.4388], ["Ag", "4b", 0.1977, 0.0364, 0.227], ["Ag", "4b", 0.1978, 0.6492, 0.116], ["Ag", "4b", 0.2081, 0.6023, 0.8221], ["Si", "2a", 0, 0.75, 0.478], ["Se", "2a", 0, 0.3154, 0.2032], ["Se", "2a", 0, 0.51, 0.604], ["Se", "2a", 0, 0.7861, 0.9556], ["Se", "2a", 0, 0.9834, 0.6062], ["Se", "4b", 0.2404, 0.7502, 0.3612]]}}, "notes_on_the_results": {"notes": ["With a gap as narrow as this crystal's, r²SCAN can put the wrong valley lowest, as it does in Ge.", "Through its 3 to 4 Se, each Ag shares a face with 0 to 1 Ag, an edge with 0 to 1 Ag, and corners with 12 to 17 Ag (Ag–Se–Ag 66 to 168°) and 2 Si. Through its 4 Se, Si shares corners with 16 Ag.", "The relaxed crystal is itself among the listed phases, one from Alexandria.", "No moments survive from a start with parallel spins.", "The band gap is indirect, from a point near k = (0.15, 0.1, 0.02) to Γ. At their nearest, the two edges' k-points lie 0.15 Å⁻¹ apart. The least direct gap lies at Γ. Here k is in the reciprocal axes of the conventional cell."]}, "run_times": {"relaxation_and_ground_state": ["The learned potential PET-MAD, first guess at the structure, which DFT may not use (30 atoms): 25 s on 4 vCPUs (Intel Xeon).", "r²SCAN single point, 3 runs (30 atoms): from 18 s (3×3×3 k-mesh, spin-polarised) to 41 s (64 k-points) on 16 vCPUs, summing to 80 s.", "r²SCAN relaxation (30 atoms, 36 k-points, 6 steps): 36 s on 16 vCPUs (AMD EPYC).", "r²SCAN single point with band energies, 3 runs (30 atoms, 36 k-points): from 20 s (bands at 15 k-points) to 60 s (bands at 19 k-points) on 16 vCPUs, summing to 2.1 min.", "Together these used 67 vCPU-minutes."]}}